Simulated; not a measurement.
{"formula": "Y4Ag3In", "space_group": "R-3m", "property": "Bader charges", "method": {"name": "r²SCAN, with Bader's analysis of the density", "program": "our DFT code", "known_error": "In our tests on over 100 crystals, our DFT code's and VASP's mean charges of an element differed by 0.01 e in the median, and by about 0.3 e at most, in perchlorates, where our DFT code's match a calculation with all the electrons."}, "notes": ["Sites are numbered by element in the order of the structure's list, and are given only where an element's atoms differ by 0.05 e or more.", "A Bader charge is not an oxidation state: in a salt it's usually smaller, and in an alloy it also counts how the atoms share the space.", "Our own script averages the atoms' charges, and gives any maximum of the density on a bond between two like atoms of a non-metal or metalloid to those atoms.", "Electrons between the atoms, as in an electride, count as an atom's unless the density has a maximum there."], "structure": {"cell": {"a": 5.183, "c": 25.375}, "sites": [["Y", "6c", 0, 0, 0.1217], ["Y", "6c", 0, 0, 0.372], ["Ag", "3a", 0, 0, 0], ["Ag", "6c", 0, 0, 0.2478], ["In", "3b", 0, 0, 0.5]], "relaxed_in": "r²SCAN", "starting_structure": "a calculated one from the Alexandria database"}, "values": {"mean_charges_e": {"Y": 1.57, "Ag": -1.58, "In": -1.56}, "charges_of_unlike_sites_e": {"Ag1": -1.72, "Ag2": -1.5}, "mean_basin_volumes_Å3": {"Y": 17.5, "Ag": 30.8, "In": 34.3}}, "ground_state": {"method": "r²SCAN", "program": "our DFT code", "energy_above_hull_meV_per_atom": 7, "magnetic_order": "none"}, "run_times": {"this_property": ["Our DFT code, r²SCAN single point with Bader charges (8 atoms, 500 k-points): 19 s on 4 vCPUs (AMD EPYC)."]}}